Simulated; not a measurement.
{"formula": "MgZr2Ag", "space_group": "P4mm", "property": "surface energy and work function", "of": {"face": "(1 0 1)", "terminations": ["Ag, with Mg at 0.88 Å beneath it as cut", "Zr, with Zr at 0.72 Å and Mg at 1.35 Å beneath it as cut"]}, "method": {"name": "r²SCAN on a slab", "program": "dft", "known_error": "In our r²SCAN tests, work functions were 0.2 eV too low on average and up to 0.7 (37 faces of 16 crystals), and five elements' mean surface energies within 21% of measurement; compounds' are untested."}, "notes": ["The surface stress is rough: in our test on one face of a metal, it went from 0.8 to 1.9 N/m with the mesh and the thickness.", "The cut breaks 14.0 Zr–Zr (3.13 to 3.20 Å), 7.0 Mg–Ag (2.83 Å), 7.0 Mg–Zr (3.30 Å), 7.0 Zr–Ag (3.04 Å), 3.5 Ag–Ag (3.20 Å) and 3.5 Mg–Mg (3.20 Å) bonds per nm², for the two new faces together.", "The slab's two sides differ, so its energy and stress are their means, and any pair of numbers is in the order of the terminations.", "The slab is bare and stoichiometric. A learned potential (PET-OMat) chose its cut and starting positions, from which r²SCAN relaxed it, with its middle held. A reconstruction may have been missed, and no other thickness was tried."], "values": {"mean_surface_energy_J_per_m2": 1.57, "work_function_eV": [3.95, 3.61], "mean_tensile_surface_stress_averaged_over_directions_N_per_m": 1.5, "outer_atoms_move_out_from_slab_middle_A": [{"Ag": -0.11}, {"Zr": -0.16}]}, "structure": {"cell": {"a": 3.196, "c": 8.319}, "sites": [["Mg", "1a", 0, 0, 0], ["Zr", "1a", 0, 0, 0.4507], ["Zr", "1b", 0.5, 0.5, 0.7106], ["Ag", "1b", 0.5, 0.5, 0.2055]], "relaxed_in": "r²SCAN", "starting_structure": "a calculated one from the Alexandria database", "slab": {"atoms": 20, "thickness_A": 14.9, "surface_cell": {"a": 3.2, "b": 8.91, "gamma": 90.0}}}, "ground_state": {"method": "r²SCAN", "program": "dft", "energy_above_hull_meV_per_atom": 8, "magnetic_order": "none"}, "notes_on_the_results": {"notes": ["Another cut of this face gives 1.57 J/m², as the mean of its two sides."]}, "run_times": {"this_property": ["The learned potential PET-OMat, first guess at the structure, which DFT may not use (4 atoms): 10 s on 4 vCPUs (Intel Xeon).", "The learned potential PET-OMat, screening and relaxations of candidate slabs, 3 runs (at most 112 atoms): from 41 s (1 face) to 1.8 min (14 faces) on 16 vCPUs, summing to 3.3 min.", "r²SCAN relaxation in a fixed cell (8 atoms, 144 k-points, cell with vacuum, 4 steps): 47 s on 4 vCPUs (Intel Xeon Platinum 8175M).", "r²SCAN relaxation in a fixed cell, 4 runs (cell with vacuum): from 36 s (20 atoms, 60 k-points, 6 steps) to 1.8 min (40 atoms, 36 k-points, 6 steps) on 16 vCPUs (AMD EPYC), summing to 4.3 min.", "r²SCAN single point, 5 runs: from 21 s (8 atoms, 289 k-points, cell with vacuum) to 50 s (8 atoms, 1,428 k-points) on 4 vCPUs, summing to 2.8 min.", "r²SCAN single point, 5 runs: from 23 s (8 atoms, 1,496 k-points) to 1.8 min (40 atoms, 68 k-points, cell with vacuum) on 16 vCPUs, summing to 5.2 min.", "Together these used 3.7 vCPU-hours.", "These runs were for 5 cuts of its faces together."]}}